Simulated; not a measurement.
{"formula": "Tl2S", "space_group": "R3", "property": "Bader charges", "method": {"name": "r²SCAN+rVV10, with Bader's analysis of the density", "program": "our DFT code", "known_error": "In our tests on over 100 crystals, our DFT code's and VASP's mean charges of an element differed by 0.01 e in the median, and by about 0.3 e at most, in perchlorates, where our DFT code's match a calculation with all the electrons."}, "notes": ["A Bader charge is not an oxidation state: in a salt it's usually smaller, and in an alloy it also counts how the atoms share the space.", "Our own script averages the atoms' charges, and gives any maximum of the density on a bond between two like atoms of a non-metal or metalloid to those atoms.", "The values leave out spin–orbit coupling.", "The remaining notes are on the crystal's structure and ground state.", "Without spin–orbit coupling, a narrow gap in r²SCAN+rVV10 of a compound of Sb, Te, Hg or Tl can be too wide as well as too narrow.", "With spin–orbit coupling a gap in r²SCAN+rVV10 is usually too narrow, so it needn't be nearer the real one than the gap without."], "caution": "The crystal's structure or ground state is in some doubt; see the notes after the results.", "values": {"mean_charges_e": {"Tl": 0.48, "S": -0.96}, "mean_basin_volumes_Å3": {"Tl": 29.6, "S": 27.3}}, "structure": {"cell": {"a": 12.185, "c": 18.175}, "sites": [["Tl", "9b", 0.0758, 0.8754, 0], ["Tl", "9b", 0.0918, 0.5611, 0.9788], ["Tl", "9b", 0.0926, 0.5666, 0.3093], ["Tl", "9b", 0.197, 0.4231, 0.8488], ["Tl", "9b", 0.202, 0.0775, 0.8268], ["Tl", "9b", 0.2041, 0.0809, 0.4933], ["S", "3a", 0, 0, 0.1147], ["S", "3a", 0, 0, 0.3818], ["S", "3a", 0, 0, 0.7142], ["S", "9b", 0.0021, 0.6601, 0.1021], ["S", "9b", 0.0074, 0.3413, 0.7239]], "relaxed_in": "r²SCAN+rVV10", "starting_structure": "a measured one from the Crystallography Open Database"}, "ground_state": {"method": "r²SCAN+rVV10", "program": "our DFT code", "energy_above_hull_meV_per_atom": 0, "magnetic_order": "none"}, "notes_on_the_results": {"notes": ["The remaining notes are on the crystal's structure and ground state.", "The ground state's band edges weren't searched for again with spin–orbit coupling, so its gap with that may be too wide."]}, "run_times": {"this_property": ["Our DFT code, r²SCAN+rVV10 single point with Bader charges (27 atoms, 50 k-points): 23 s on 16 vCPUs (AMD EPYC)."]}}